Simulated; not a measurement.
{"formula": "C12H17MnN3", "space_group": "P-1", "property": "orbital make-up of the electronic states", "method": {"name": "r²SCAN+rVV10, with Löwdin's projections of the states", "program": "our DFT code", "known_error": "In our tests on 61 crystals, our DFT code and VASP agreed within 0.05 eV on a centre and 1 point on a share nine times in ten, but another choice of orbitals often changes a share by 10 to 60% of itself, and typically moves a centre by 0.1 eV, or by 0.3 for an early metal's d and 0.7 for a metal's p."}, "notes": ["Our DFT code projects the states on free atoms' orbitals, made orthogonal by Löwdin's method, and our own script averages over energy, so counts and shares are approximate.", "A shell's centre is the mean energy of the middle 80% of its filled states, over all its element's atoms, and its marks are the means around their 10% and 90% points. Its count includes its share of the bonds, so a formally empty shell has one too.", "Energies are from the valence-band top, and states are counted down to −12 eV. A shell may have gaps between its marks, so its centre is a mean and needn't be a level. Weight in a distant band can pull a mark far out, and the centre too.", "The shares of the highest filled and the lowest empty state are means over any states that are degenerate with them. Those within 0.3 eV can differ, since a flatter band nearby can outweigh that state.", "The rest of the states lies in shells that aren't named, such as most elements' outer s, or in no orbital, as between the atoms. Most metals' empty p shells aren't projected on, so their neighbours' counts and shares take in part of that weight.", "The remaining notes are on the crystal's structure and ground state.", "Without a U, the gap in r²SCAN+rVV10 of a compound with moments on an open d shell can be several times too narrow.", "r²SCAN+rVV10 can choose the wrong magnetic order, or give one to a crystal that really has none."], "caution": "Some of these results are doubtful; see the notes after them.", "values": {"filled_shells": {"N 2p": {"electrons_per_atom": 3.5, "centre_eV": -4.93, "lower_mark_eV": -9.1, "upper_mark_eV": -1.3}, "H 1s": {"electrons_per_atom": 0.7, "centre_eV": -6.8, "lower_mark_eV": -10.1, "upper_mark_eV": -4.0}, "Mn 3d": {"electrons_per_atom": 5.3, "centre_eV": -2.42, "lower_mark_eV": -4.5, "upper_mark_eV": -0.3}, "C 2p": {"electrons_per_atom": 2.8, "centre_eV": -6.29, "lower_mark_eV": -9.6, "upper_mark_eV": -2.7}}, "shares_within_0.3_eV_of_the_valence_band_top_percent": {"Mn 3d": 39, "C 2p": 36, "N 2p": 18, "H 1s": 2, "the rest": 5}, "shares_within_0.3_eV_of_the_conduction_band_bottom_percent": {"Mn 3d": 68, "C 2p": 15, "N 2p": 3, "H 1s": 3, "the rest": 11}, "shares_of_the_highest_filled_state_percent": {"Mn 3d": 41, "C 2p": 37, "N 2p": 16, "H 1s": 2, "the rest": 5}, "shares_of_the_lowest_empty_state_percent": {"Mn 3d": 64, "C 2p": 16, "H 1s": 3, "N 2p": 2, "the rest": 14}}, "structure": {"cell": {"a": 7.93, "b": 8.844, "c": 9.184, "alpha": 78.08, "beta": 67.36, "gamma": 82.25}, "sites": [["N", "2i", 0.0126, 0.3149, 0.2209], ["N", "2i", 0.1633, 0.6208, 0.928], ["N", "2i", 0.2887, 0.7718, 0.6684], ["H", "2i", 0.0516, 0.0607, 0.8732], ["H", "2i", 0.0967, 0.8542, 0.3882], ["H", "2i", 0.1326, 0.138, 0.3464], ["H", "2i", 0.1304, 0.3243, 0.3854], ["H", "2i", 0.1046, 0.315, 0.6469], ["H", "2i", 0.1957, 0.6744, 0.4524], ["H", "2i", 0.1974, 0.9811, 0.5573], ["H", "2i", 0.2618, 0.7801, 0.0142], ["H", "2i", 0.3144, 0.0356, 0.9967], ["H", "2i", 0.3208, 0.5831, 0.0689], ["H", "2i", 0.387, 0.8782, 0.4317], ["H", "2i", 0.4033, 0.4434, 0.6238], ["H", "2i", 0.4382, 0.9188, 0.7175], ["H", "2i", 0.4098, 0.2775, 0.1438], ["H", "2i", 0.4318, 0.2041, 0.4224], ["H", "2i", 0.4701, 0.4283, 0.2116], ["H", "2i", 0.4641, 0.7319, 0.1619], ["Mn", "2i", 0.1388, 0.3754, 0.9663], ["C", "2i", 0.048, 0.247, 0.3648], ["C", "2i", 0.1271, 0.784, 0.4892], ["C", "2i", 0.1488, 0.6963, 0.7869], ["C", "2i", 0.1618, 0.1371, 0.8356], ["C", "2i", 0.1907, 0.2701, 0.715], ["C", "2i", 0.2551, 0.8651, 0.5308], ["C", "2i", 0.2991, 0.124, 0.901], ["C", "2i", 0.3047, 0.669, 0.9701], ["C", "2i", 0.3469, 0.3392, 0.7042], ["C", "2i", 0.414, 0.2493, 0.8201], ["C", "2i", 0.453, 0.8012, 0.6911], ["C", "2i", 0.4836, 0.6847, 0.8262]], "relaxed_in": "r²SCAN+rVV10", "starting_structure": "a measured one from the Crystallography Open Database"}, "ground_state": {"method": "r²SCAN+rVV10", "program": "our DFT code", "energy_above_hull_meV_per_atom": 163, "magnetic_order": "antiferromagnetic"}, "notes_on_the_results": {"notes": ["What a shell has below the lowest energy that is counted, as in the 2s bands of N, O and F, is left out, so its count can be short. That limit may run through a band here, so the marks and centres of H 1s may depend on it.", "The remaining notes are on the crystal's structure and ground state.", "Its volume ends 6% smaller than in the measured structure from which it began. The calculation leaves out thermal and zero-point expansion."]}, "run_times": {"this_property": ["Our DFT code, r²SCAN+rVV10 single point with density of states (66 atoms, 36 k-points, 392-point k-mesh for the density of states, spin-polarised): 6.4 min on 16 vCPUs (AMD EPYC)."]}}